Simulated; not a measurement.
{"formula": "Pd2RuTe2", "space_group": "Ibam", "property": "electric field gradients and quadrupole couplings", "method": {"name": "r²SCAN", "program": "our DFT code", "known_error": "In our tests on 74 crystals, 83 quadrupole couplings of various elements lay typically 10% from the measured ones, and within 25% four times in five, though small ones can be far off."}, "notes": ["The gradients are for atoms at rest. Vzz is the tensor's principal value of largest size. A coupling is the size of eQVzz/h, for the isotope's tabulated quadrupole moment Q (Stone, IAEA, INDC(NDS)-0833, 2021).", "Spin–orbit coupling is left out, which can move the gradients at and beside Te. In our tests it moved some heavy elements' by next to nothing, and Bi's in Bi₂Se₃ by over half.", "The gradient at Pd is what is left of large parts that cancel. In our repeats of gradients over 0.3 × 10²¹ V/m² that passed our other checks, our DFT code's and VASP's sizes differed by over a quarter at 3 of 36 sites of Pd and 12 of 55 of Pt."], "caution": "Some of these results are doubtful; see the notes after them.", "values": {"sites": {"Pd": {"Vzz_1e21_V_per_m2": 3.61, "asymmetry": 0.88, "Vzz_axis": "along c", "isotope": "105Pd", "quadrupole_coupling_size_MHz": 57.7, "highest_NQR_line_MHz": 15.5}, "Ru": {"Vzz_1e21_V_per_m2": -3.8, "asymmetry": 0.71, "isotope": "101Ru", "quadrupole_coupling_size_MHz": 42.2, "highest_NQR_line_MHz": 11.7}, "Te": {"Vzz_1e21_V_per_m2": -11.0, "asymmetry": 0.41}}}, "structure": {"cell": {"a": 6.346, "b": 11.032, "c": 5.571}, "sites": [["Pd", "8j", 0.1323, 0.394, 0], ["Ru", "4a", 0, 0, 0.25], ["Te", "8j", 0.2239, 0.1471, 0]], "relaxed_in": "r²SCAN", "starting_structure": "a calculated one from the Alexandria database"}, "ground_state": {"method": "r²SCAN", "program": "our DFT code", "energy_above_hull_meV_per_atom": 84, "magnetic_order": "none"}, "notes_on_the_results": {"notes": ["By Löwdin's projections, Pd's d orbitals hold 9.37 electrons, and dxy + dx²−y² − (dxz + dyz)/2 − dz² is −0.06, with z along the axis of Vzz. These counts move charge from anions to cations, so they compare only between sites with like neighbours, and to about 0.03 electron. A positive imbalance makes Vzz more positive, but uneven p orbitals, which aren't counted, often outweigh it.", "At Ru and Te, a coarser mesh of k-points may change the gradient by up to a quarter, or by 0.04 × 10²¹ V/m² where it is small.", "Where the asymmetry is near 1, Vzz's sign and axis say little."]}, "run_times": {"this_property": ["Our DFT code, r²SCAN single point with electric field gradients, 2 runs (10 atoms): 14 s (960 k-points) and 22 s (2,025 k-points) on 16 vCPUs (AMD EPYC).", "Our DFT code, r²SCAN single point (10 atoms, 576 k-points): 24 s on 16 vCPUs (Intel Xeon).", "Together these used 16 vCPU-minutes."]}}